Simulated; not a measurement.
{"formula": "Mg2CoPt9", "space_group": "P4/mmm", "property": "magnetocrystalline anisotropy and orbital moments", "method": {"name": "r²SCAN with spin–orbit coupling, in the projected form, by second variation, summed by tetrahedra", "program": "dft", "known_error": "On 20 ferromagnetic metals in our tests, given their measured structures and orders, it had the measured easy direction for 16 and the anisotropy constant within a factor of two for 10, but another order can reverse its sign. r²SCAN has no unique form for spins that can tilt. On 60 random magnets with small cells, in the DFT code but with smearing, older PAW data and coarser k-meshes, the spin–orbit part in its multicollinear form, which we trust less, differed from the projected form's by a median of 21%, and had the other sign for 6. In the projected form, second variation came within 10% of self-consistent runs for 56 of the 58 of those that had both."}, "notes": ["In the calculated order, spins are opposed in all of the Co–Co pairs at 3.90 Å and in none at 5.52 Å. The real crystal's pattern can be another.", "With so heavy an element, second variation can be a third off a self-consistent result.", "The anisotropy is for 0 K, and includes the dipolar energy. We haven't tested the orbital moments against measurements.", "The remaining notes are on the crystal's structure and ground state.", "r²SCAN can give a metal moments that are too large, or that the real one lacks, and can choose the wrong order."], "structure": {"cell": {"a": 3.901, "c": 11.759}, "sites": [["Mg", "2g", 0, 0, 0.3324], ["Co", "1a", 0, 0, 0], ["Pt", "1c", 0.5, 0.5, 0], ["Pt", "2e", 0, 0.5, 0.5], ["Pt", "2h", 0.5, 0.5, 0.3316], ["Pt", "4i", 0, 0.5, 0.162]], "relaxed_in": "r²SCAN", "starting_structure": "a calculated one from the Alexandria database"}, "values": {"anisotropy_constant_MJ_per_m3": 1.29, "anisotropy_energy_meV_per_magnetic_atom": 1.4, "easy_axis": "c", "direction_is_clear_of_the_k_point_error": true, "orbital_moments_μB": {"spins along c": {"Co": 0.045}, "spins along a": {"Co": 0.045}}}, "ground_state": {"method": "r²SCAN", "program": "dft", "energy_above_hull_meV_per_atom": 0, "magnetic_order": "antiferromagnetic"}, "notes_on_the_results": {"notes": ["Spin–orbit coupling is added to the collinear state by second variation. In r²SCAN the spin moments within atomic spheres are Co ±2.34 μB.", "The easy axis is c. Spins at right angles to it, along a, cost 1.44 meV per magnetic atom more, so K = 1.29 MJ/m³, to within about 0.02 from the k-points and how they are summed.", "In meV per magnetic atom, the energy along a less that along c is made of +1.45 from spin–orbit coupling in second variation with smearing, −0.01 from removing the smearing and +0.01 from the dipolar fields between the atoms (without a sample's shape). Half the change in each element's spin–orbit energy is Mg +0.00, Co +0.13, Pt +1.27. That splits what two elements cause together equally between them, and would add up to the first part if second order were exact.", "Orbital moments are means over a site's atoms, projected on orthogonalised (Löwdin) atomic orbitals, in second variation, and positive where parallel to the atom's spin.", "The dipolar part is summed over the spin density of the run without spin–orbit coupling. It leaves out each atom's field on itself, taking an atom to be all the points that lie nearest to it.", "In its projected form, r²SCAN sees the spin density only along the direction that is being tested, so a tilt of the spins away from that direction has no exchange field.", "The finest k-mesh has 3,969 points. The directions' energies are summed on it by tetrahedra, which have no smearing but converge more slowly with the k-mesh. The density, the spin and orbital moments and the elements' shares have a Gaussian smearing of 0.1 eV. The PAW data and the cutoff, of 627 eV, are the defaults of the DFT code."]}, "run_times": {"this_property": ["r²SCAN single point (24 atoms, 147 k-points, spin-polarised): 50 s on 8 vCPUs (Intel Xeon).", "NumPy and SciPy, dipolar sum over the spin density: 18 s on 8 vCPUs (Intel Xeon).", "r²SCAN single point with force-theorem magnetic anisotropy, continued from the converged state, 2 runs (24 atoms, 147 k-points, spin-polarised): 10 min (1,176-point k-mesh for the non-self-consistent bands) and 24 min (3,969-point k-mesh for the non-self-consistent bands) on 8 vCPUs (Intel Xeon).", "Together these used 4.7 vCPU-hours."]}}